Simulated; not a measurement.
{"formula": "CaAgScTe3", "space_group": "Cmcm", "property": "electric field gradients and quadrupole couplings", "method": {"name": "r²SCAN+rVV10", "program": "dft", "known_error": "In our tests on 74 crystals, 83 quadrupole couplings of various elements lay typically 10% from the measured ones, and within 25% four times in five, though small ones can be far off."}, "notes": ["The gradients are for atoms at rest. Vzz is the tensor's principal value of largest size. A coupling is the size of eQVzz/h, for the isotope's tabulated quadrupole moment Q (Stone, IAEA, INDC(NDS)-0833, 2021). A site's number counts its element's sites in the structure's order.", "Spin–orbit coupling is left out, which can move the gradients at and beside Te. In our tests it moved some heavy elements' by next to nothing, and Bi's in Bi₂Se₃ by over half.", "The remaining notes are on the crystal's structure and ground state.", "r²SCAN+rVV10 puts Cu's and Ag's filled d levels too high, so such a compound's gap is typically 0.6 to 1.1 eV too narrow, and can close.", "With spin–orbit coupling a gap in r²SCAN+rVV10 is usually too narrow, so it needn't be nearer the real one than the gap without."], "values": {"sites": {"Ag": {"Vzz_1e21_V_per_m2": 2.78, "asymmetry": 0.13}, "Ca": {"Vzz_1e21_V_per_m2": -1.01, "asymmetry": 0.5, "isotope": "43Ca", "quadrupole_coupling_size_MHz": 1.0, "highest_NQR_line_MHz": 0.209}, "Sc": {"Vzz_1e21_V_per_m2": 1.69, "asymmetry": 0.45, "Vzz_axis": "along c", "isotope": "45Sc", "quadrupole_coupling_size_MHz": 8.97, "highest_NQR_line_MHz": 1.88}, "Te1": {"Vzz_1e21_V_per_m2": 8.32, "asymmetry": 0.07}, "Te2": {"Vzz_1e21_V_per_m2": 11.5, "asymmetry": 0.42}}}, "structure": {"cell": {"a": 4.217, "b": 14.166, "c": 11.05}, "sites": [["Ag", "4c", 0, 0.4716, 0.25], ["Ca", "4c", 0, 0.7677, 0.25], ["Sc", "4a", 0, 0, 0], ["Te", "4c", 0, 0.0969, 0.25], ["Te", "8f", 0, 0.3582, 0.0509]], "relaxed_in": "r²SCAN+rVV10", "starting_structure": "a calculated one from the Open Quantum Materials Database"}, "ground_state": {"method": "r²SCAN+rVV10", "program": "dft", "energy_above_hull_meV_per_atom": 61, "magnetic_order": "none"}, "run_times": {"this_property": ["r²SCAN+rVV10 single point with electric field gradients (12 atoms, 108 k-points): 25 s on 4 vCPUs (AMD EPYC)."]}}